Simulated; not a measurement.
{"formula": "Zr2NiSi3", "space_group": "Fmmm", "property": "plasma frequency and Fermi velocity", "method": {"name": "r²SCAN", "program": "The DFT code and BoltzTraP2 26.3.1", "known_error": "In our tests on 28 metals, its plasma frequencies missed the measured ones by 13% in the median and were mostly too high, most of all in the magnets Fe and FeSn, at 1.7 and 2.6 times the measured."}, "notes": ["BoltzTraP2 interpolated the bands from 3564 irreducible k-points. The sums over the Fermi surface are at 300 K, without spin–orbit coupling. The plasma frequency is Drude's, unscreened. All electrons are taken to have one mean free path λ, which isn't calculated. Correlations that make electrons heavier are left out."], "structure": {"cell": {"a": 7.399, "b": 7.7, "c": 13.339}, "sites": [["Zr", "8f", 0.25, 0.25, 0.25], ["Zr", "8g", 0.2396, 0, 0], ["Ni", "8i", 0, 0, 0.334], ["Si", "8i", 0, 0, 0.173], ["Si", "16m", 0, 0.241, 0.4137]], "relaxed_in": "r²SCAN", "starting_structure": "a calculated one from the Alexandria database"}, "values": {"plasma_frequency_eV": 2.25, "rms_fermi_velocity_1e5_m_per_s": 4.16, "resistivity_times_mean_free_path_1e-16_ohm_m2": 42.4, "lowest_plasma_frequency_eV": 1.93, "highest_plasma_frequency_eV": 2.4, "resistivity_times_mean_free_path_along_best_axis_1e-16_ohm_m2": 36.8, "resistivity_times_mean_free_path_along_worst_axis_1e-16_ohm_m2": 56.7}, "ground_state": {"method": "r²SCAN", "program": "dft", "energy_above_hull_meV_per_atom": 44, "magnetic_order": "none"}, "notes_on_the_results": {"notes": ["The plasma frequency is 2.40 eV along a, 2.37 along b and 1.93 along c, with a root mean square of 2.25. On their own k-mesh, these sums have 0.18 states per eV and atom at the Fermi level.", "The resistivity times λ is 36.8 × 10⁻¹⁶ Ω m² along b, 38.6 along a and 56.7 along c, with a harmonic mean of 42.4."]}, "run_times": {"this_property": ["r²SCAN single point with band energies, 11 runs (12 atoms, 243 k-points): from 9 s (bands at 79 k-points) to 33 s (bands at 1,188 k-points) on 16 vCPUs (AMD EPYC), summing to 3.7 min.", "BoltzTraP2, band interpolation and Boltzmann transport, 4 runs (12 atoms): from 4 s (5 bands, 79 irreducible k-points) to 14 s (6 bands, 1,337 irreducible k-points) on 4 vCPUs (AMD EPYC), summing to 30 s.", "BoltzTraP2, band interpolation and Boltzmann transport (12 atoms, 6 bands, 3,564 irreducible k-points): 34 s on 32 vCPUs (AMD EPYC).", "Together these used 80 vCPU-minutes."]}}